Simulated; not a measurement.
{"formula": "Sr2Mg3Cd", "space_group": "R-3m", "property": "plasma frequency and Fermi velocity", "method": {"name": "r²SCAN", "program": "The DFT code and BoltzTraP2 26.3.1", "known_error": "In our tests on 28 metals, its plasma frequencies missed the measured ones by 13% in the median and were mostly too high, most of all in the magnets Fe and FeSn, at 1.7 and 2.6 times the measured."}, "notes": ["BoltzTraP2 interpolated the bands from 891 irreducible k-points. The sums over the Fermi surface are at 300 K, without spin–orbit coupling. The plasma frequency is Drude's, unscreened. All electrons are taken to have one mean free path λ, which isn't calculated. Correlations that make electrons heavier are left out."], "caution": "The crystal's structure or ground state is in some doubt; see the notes after the results.", "values": {"plasma_frequency_eV": 4.53, "rms_fermi_velocity_1e5_m_per_s": 5.59, "resistivity_times_mean_free_path_1e-16_ohm_m2": 15.1, "lowest_plasma_frequency_eV": 4.48, "highest_plasma_frequency_eV": 4.65, "resistivity_times_mean_free_path_along_best_axis_1e-16_ohm_m2": 14.6, "resistivity_times_mean_free_path_along_worst_axis_1e-16_ohm_m2": 15.3}, "structure": {"cell": {"a": 6.335, "c": 15.613}, "sites": [["Sr", "6c", 0, 0, 0.3739], ["Mg", "9d", 0.5, 0, 0.5], ["Cd", "3a", 0, 0, 0]], "relaxed_in": "r²SCAN", "starting_structure": "a calculated one, made by putting other elements into a structure from the Materials Project or the Crystallography Open Database and relaxing it with the learned potential PET-OMat"}, "ground_state": {"method": "r²SCAN", "program": "dft", "energy_above_hull_meV_per_atom": 15, "magnetic_order": "none"}, "notes_on_the_results": {"notes": ["The plasma frequency is 4.48 eV in the ab plane and 4.65 along c, with a root mean square of 4.53. On their own k-mesh, these sums have 0.76 states per eV and atom at the Fermi level.", "The resistivity times λ is 15.3 × 10⁻¹⁶ Ω m² in the ab plane and 14.6 along c, with a harmonic mean of 15.1.", "The remaining notes are on the crystal's structure and ground state.", "The crystal lies 15 meV per atom above another structure of this formula, one built by analogy with a form of Th₂Mg₃Cd, in space group P6_3/mmc."]}, "run_times": {"this_property": ["r²SCAN single point with band energies, 2 runs (6 atoms, 6×6×6 k-mesh): 13 s (bands at 49 k-points) and 22 s (bands at 146 k-points) on 4 vCPUs (Intel Xeon).", "r²SCAN single point with band energies, 5 runs (6 atoms, 6×6×6 k-mesh): from 7 s (bands at 344 k-points) to 12 s (bands at 320 k-points) on 16 vCPUs, summing to 47 s.", "BoltzTraP2, band interpolation and Boltzmann transport, 4 runs (6 atoms, 6 bands): from 7 s (344 irreducible k-points) to 13 s (891 irreducible k-points) on 4 vCPUs (AMD EPYC), summing to 38 s.", "Together these used 17 vCPU-minutes."]}}